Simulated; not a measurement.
{"formula": "V4O9", "space_group": "Cmmm", "property": "magnetic ordering temperature, exchange couplings and magnons", "method": {"name": "r²SCAN+U (U = 1 eV on V) fit to collinear orders' energies, with a classical Monte Carlo", "program": "The DFT code and UppASD 6.0.2", "known_error": "On oxides and fluorides with a U it was mostly too low, and came within a quarter of the measured ordering temperature for 7 of 9 in our first test but only 1 of 11 in a second, where it gave 0.1 to 2 times the measured one, and it was far too high for a ferromagnetic iodide."}, "notes": ["These values belong to the calculated collinear order, which may well not be the real one, and another order would have others.", "The couplings are from the energies of collinear orders, with the relaxed crystal held. 22 runs were made, in cells of up to 52 atoms. The k-meshes have 30 to 60 points.", "The Curie–Weiss temperature is much rougher than an ordering temperature, and can have the wrong sign where couplings compete.", "A coupling's neighbours are the number of such pairs that an atom of its first site has, on average.", "With the same couplings, quantum spins S would have mean-field and Curie–Weiss temperatures (S + 1)/S times as large as these classical ones.", "With a U the couplings and magnons may still be too strong. Classical spins order too low, which can hide that in the temperature.", "An element's sites are numbered as they come in the structure.", "The remaining notes are on the crystal's structure and ground state.", "r²SCAN+U can choose the wrong magnetic order, or give one to a crystal that really has none.", "A U can give moments to a compound with one d electron that really has none, as it does the metal SrVO₃, and VO₂, whose ions really pair."], "caution": "The crystal's structure or ground state is in some doubt; see the notes after the results.", "values": {"curie_temperature_K": 19, "mean_field_temperature_K": 32, "curie_weiss_temperature_K": 32, "model_keeps_the_order": true, "magnon_bandwidth_meV": 27, "spin_wave_stiffness_meV_Å2": 27, "exchange_stiffness_pJ_per_m": 0.13, "mean_spins_with_what_they_induce_μB": {"V2": 1.0}, "chief_couplings": [{"pair": "V2–V2", "distance_Å": 3.15, "neighbours": 1, "J_meV": -0.18}, {"pair": "V2–V2", "distance_Å": 3.56, "neighbours": 1, "J_meV": 2.78}, {"pair": "V2–V2", "distance_Å": 3.73, "neighbours": 1, "J_meV": 1.92}, {"pair": "V2–V2", "distance_Å": 5.32, "neighbours": 2, "J_meV": 0.46}, {"pair": "V2–V2", "distance_Å": 5.48, "neighbours": 1, "J_meV": 1.32}, {"pair": "V2–V2", "distance_Å": 6.4, "neighbours": 2, "J_meV": 0.11}, {"pair": "V2–V2", "distance_Å": 6.49, "neighbours": 2, "J_meV": 0.09}, {"pair": "V2–V2", "distance_Å": 6.53, "neighbours": 1, "J_meV": 0.58}, {"pair": "V2–V2", "distance_Å": 6.62, "neighbours": 1, "J_meV": 0.18}, {"pair": "V2–V2", "distance_Å": 7.29, "neighbours": 2, "J_meV": 0.23}]}, "structure": {"cell": {"a": 8.626, "b": 10.373, "c": 7.29}, "sites": [["V", "8n", 0, 0.204, 0.2284], ["V", "8o", 0.3174, 0, 0.2557], ["O", "4g", 0.3007, 0, 0], ["O", "4h", 0.3465, 0, 0.5], ["O", "4i", 0, 0.1622, 0], ["O", "8n", 0, 0.3733, 0.2431], ["O", "16r", 0.1633, 0.1341, 0.2994]], "relaxed_in": "r²SCAN+U (U = 1 eV on V)", "starting_structure": "a calculated one from the Open Quantum Materials Database"}, "ground_state": {"method": "r²SCAN+U", "program": "dft", "energy_above_hull_meV_per_atom": 77, "magnetic_order": "ferromagnetic", "kind_of_order_is_decided_in_this_method": false}, "notes_on_the_results": {"notes": ["They are fitted to E = −Σ J e·e over pairs of unit vectors, so a positive J favours parallel spins. There are 13 couplings, out to 7.3 Å, which take in those of longer bonds. Of the couplings, 3 are too small to tell from none, and taken as none. The fit misses the energies by 0.05 meV per spin, where those energies span 6.8 meV per spin.", "All of one atom's couplings add up to: V2 +8.39 meV.", "In the model this order is stable against every small turn, so no spiral, canting or other order lies lower.", "The magnons are from linear spin-wave theory without anisotropy. Their stiffness is the geometric mean of three principal values that run from 5.8 to 99 meV Å².", "The remaining notes are on the crystal's structure and ground state.", "Another structure of this formula, a measured one (COD 1528207) in space group Pnma, lies 67 meV per atom below the crystal.", "The magnetic order is undecided, since the lowest states are too close to rank with confidence.", "The gap depends on the order: in r²SCAN+U and on the same k-points, another state, with opposed spins and no net moment, has a gap that is 0.24 eV wider."]}, "run_times": {"this_property": ["r²SCAN+U single point, 22 runs (spin-polarised): from 11 s (26 atoms, 60 k-points) to 60 s (52 atoms, 36 k-points) on 16 vCPUs, summing to 14 min.", "UppASD, classical Heisenberg Monte Carlo temperature scan with the model's ground state and spin waves (4 spins and 28 couplings per cell, supercells of some thousands of spins): 13 s on 16 vCPUs (AMD EPYC).", "Together these used 3.7 vCPU-hours."]}}